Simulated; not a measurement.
{"formula": "SrAgAs", "space_group": "P-62m", "property": "lattice thermal conductivity", "of": {"temperature_K": 300}, "method": {"name": "the phonons' Boltzmann equation with three-phonon, four-phonon and isotope scattering but none by electrons, and wave-like tunnelling between branches, on forces from r²SCAN", "program": "The DFT code, phono3py 4.13 and FourPhonon 1.3, with our own scripts for the force constants", "known_error": "In our test of r²SCAN near 300 K on 7 crystals with such strongly damped phonons, it was typically a factor of 1.4 from the measured value, and mostly too low. None of those was a metal or a magnet, or held hydrogen."}, "notes": ["The crystal is taken as perfectly ordered, and any mixing of its elements on one kind of site, as in a solid solution, would usually lower the conductivity, and greatly if their masses differ widely.", "The conductivity is a mean over directions, for the perfect lattice as it is at 0 K, whether or not that survives to this temperature.", "The force constants were fitted to the forces in 100 randomly displaced supercells, without the long-range forces of Born charges, which need a gap.", "In r²SCAN the crystal has no gap, or one of under 0.1 eV. Heat that electrons carry, which is most of a good metal's, is left out, and so is their scattering of phonons. In our test, InAs, InSb and black phosphorus, whose calculated gaps are under 0.1 eV, came within 13% of their measured conductivities. Cu, TiC and θ-TaN came within 15% of the lattice's part in published calculations that have that scattering, but W was 4 times as high. Al was about 2 to 3.5 times as high as published even without it. TiN, HfN, TaC and NbC, which were checked for their high values, were 4 to 9 times as high as published lattice parts.", "The strongest bonds set the cubic forces' share, which says little of a loosely held atom.", "The carriers' medians are weighted by the heat that each mode carries, and that of the free path needn't be the product of the other two. These medians follow whichever modes still carry the heat, so more scattering can raise them.", "Branches are counted from the lowest at each wavevector.", "The phonons' mesh has 1,053 wavevectors, and a listed mode's share of the heat is that of all its equivalent wavevectors together. The modes nearest Γ also stand for the longer waves that the mesh misses, so their shares, and those of the lowest frequencies, depend on the mesh. The four-phonon rates are sampled at random, so the lifetime and share of a mode that is scattered mostly that way can be far off.", "Tunnelling between branches is in the conductivity, and is left out of the shares of the heat and of the medians.", "An element's sites are numbered in the order in which the structure lists them.", "The heat capacity and the diffusivity too are the vibrations' alone.", "The supercells' electrons are smeared by 0.2 eV, which weakens any anomaly that comes from the Fermi surface.", "Wavevectors q are in the reciprocal axes of the conventional cell."], "caution": "Some of these results are doubtful; see the notes after them.", "structure": {"cell": {"a": 7.446, "c": 4.469}, "sites": [["Sr", "3f", 0.4148, 0, 0], ["Ag", "3g", 0.755, 0, 0.5], ["As", "1a", 0, 0, 0], ["As", "2d", "1/3", "2/3", 0.5]], "relaxed_in": "r²SCAN", "starting_structure": "a calculated one from the Open Quantum Materials Database"}, "values": {"conductivity_W_per_m_K": 0.94, "conductivity_by_axis_W_per_m_K": {"a": 0.79, "b": 0.79, "c": 1.2}, "isotopically_pure_conductivity_W_per_m_K": 0.94, "conductivity_in_100_nm_grains_W_per_m_K": 0.8, "conductivity_by_axis_within_one_100_nm_grain_W_per_m_K": {"a": 0.7, "b": 0.7, "c": 1.0}, "frequency_below_which_heat_is_carried_in_100_nm_grains_cm-1": {"50%": 46, "90%": 141}, "percent_of_heat_by_the_lowest_three_branches_in_100_nm_grains": 59, "lattice_thermal_diffusivity_mm2_per_s": 0.55, "isochoric_heat_capacity_MJ_per_m3_K": 1.69, "heat_carriers": {"median_free_path_nm": 8.2, "median_speed_km_per_s": 1.9, "median_lifetime_ps": 4.1, "percent_of_heat_capacity_that_carries_half_the_heat": 1.0}, "frequency_below_which_heat_is_carried_cm-1": {"50%": 38, "90%": 137}, "percent_of_heat_by_frequency_cm-1": {"0 to 20": 15, "20 to 40": 36, "40 to 60": 16, "60 to 80": 2, "80 to 100": 6, "100 to 120": 9, "120 to 140": 8, "140 to 160": 5, "over 160": 4}, "percent_of_heat_by_branch": {"1": 20, "2": 20, "3": 26, "4": 1, "5": 1, "6": 1, "7 to 27": 33}, "modes_that_carry_the_most_heat": [{"branch": 3, "at": "q = (0, 0, 1/13)", "equivalent_wavevectors": 2, "frequency_cm-1": 24, "speed_km_per_s": 3.9, "lifetime_ps": 44, "percent_of_heat": 6.5}, {"branch": 3, "at": "q = (1/9, 0, 1/13)", "equivalent_wavevectors": 12, "frequency_cm-1": 33, "speed_km_per_s": 3.8, "lifetime_ps": 8.9, "percent_of_heat": 5.6}, {"branch": 3, "at": "q = (1/9, 0, 0)", "equivalent_wavevectors": 6, "frequency_cm-1": 21, "speed_km_per_s": 3.6, "lifetime_ps": 15, "percent_of_heat": 4.8}, {"branch": 1, "at": "q = (1/9, 0, 1/13)", "equivalent_wavevectors": 12, "frequency_cm-1": 17, "speed_km_per_s": 1.9, "lifetime_ps": 23, "percent_of_heat": 3.9}, {"branch": 2, "at": "q = (1/9, 0, 0)", "equivalent_wavevectors": 6, "frequency_cm-1": 14, "speed_km_per_s": 2.4, "lifetime_ps": 21, "percent_of_heat": 3.1}, {"branch": 2, "at": "q = (1/9, 0, 1/13)", "equivalent_wavevectors": 12, "frequency_cm-1": 18, "speed_km_per_s": 2.2, "lifetime_ps": 13, "percent_of_heat": 2.8}, {"branch": 1, "at": "q = (1/9, 0, 0)", "equivalent_wavevectors": 6, "frequency_cm-1": 12, "speed_km_per_s": 2.0, "lifetime_ps": 18, "percent_of_heat": 1.9}, {"branch": 1, "at": "q = (1/9, 1/9, 1/13)", "equivalent_wavevectors": 12, "frequency_cm-1": 24, "speed_km_per_s": 2.0, "lifetime_ps": 11, "percent_of_heat": 1.6}], "heat_capacity_weighted_anharmonic_linewidth_percent_of_frequency": 5.2, "cubic_forces_at_classical_thermal_displacements_percent_of_harmonic": 21, "four_phonon_percent_of_heat_carrying_phonons_scattering": 16, "tunnelling_percent_of_conductivity": 19}, "ground_state": {"method": "r²SCAN", "program": "dft", "energy_above_hull_meV_per_atom": 48, "magnetic_order": "none"}, "notes_on_the_results": {"notes": ["The conductivity would be 17% higher without four-phonon scattering, and unchanged in the relaxation-time approximation.", "Our own correction for the longest sound waves, which phono3py's mesh samples poorly, gives 11% of the conductivity.", "The grains' walls are taken to scatter every phonon. The conductivity in grains includes 0.17 W/(m K) of tunnelling, which was calculated again with the walls' scattering added to the modes' widths. The values by axis within one grain include tunnelling.", "Tunnelling isn't calculated again for the mean values without four-phonon scattering and with one isotope of each element, but is held at 0.17 W/(m K).", "By the fitted force constants, the lowest optical mode at Γ is 63 cm⁻¹, moving the atoms mostly perpendicular to c, with 96% of its kinetic energy on Ag; and the lowest mode of the waves that double the cell, at M, is 46 cm⁻¹, moving the atoms mostly perpendicular to c, with 53% of its kinetic energy on Ag, 30% on Sr and 17% on As (14% on As2). A mode can be low because its atoms are heavy, so these shares needn't show which atom is held most loosely.", "At 300 K its phonons are strongly damped. Heat then also shifts their frequencies, which is left out, and can change the value by a third or more.", "A separate calculation of its harmonic spectrum, by frozen waves, found no imaginary mode at its own wavevectors.", "The remaining notes are on the crystal's structure and ground state.", "The crystal lies 48 meV per atom above another structure of this formula, a measured one (COD 7209311) in space group P6_3/mmc.", "The ground state's bands, in r²SCAN, touch or overlap only slightly, and that functional can close a real gap."]}, "run_times": {"this_property": ["Drawing of randomly displaced supercells: 2 s on 4 vCPUs (AMD EPYC).", "r²SCAN single point, 104 runs: from 9 s (27 atoms, 3×3×3 k-mesh) to 1.8 min (45 atoms, 3×3×3 k-mesh) on 16 vCPUs, summing to 69 min.", "phono3py and FourPhonon, phonon Boltzmann transport with three-phonon scattering and randomly sampled four-phonon processes, after a fit of force constants to given forces (9 atoms, 1,053 three-phonon q-points): 2.8 min on 16 vCPUs (AMD EPYC).", "Together these used 19 vCPU-hours."]}}